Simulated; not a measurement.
{"formula": "SrNb4O6", "space_group": "P4/mmm", "property": "orbital make-up of the electronic states", "method": {"name": "r²SCAN, with Löwdin's projections of the states", "program": "our DFT code", "known_error": "In our tests on 61 crystals, our DFT code and VASP agreed within 0.05 eV on a centre and 1 point on a share nine times in ten, but another choice of orbitals often changes a share by 10 to 60% of itself, and typically moves a centre by 0.1 eV, or by 0.3 for an early metal's d and 0.7 for a metal's p."}, "notes": ["Our DFT code projects the states on free atoms' orbitals, made orthogonal by Löwdin's method, and our own script averages over energy, so counts and shares are approximate.", "A shell's centre is the mean energy of the middle 80% of its filled states, over all its element's atoms, and its marks are the means around their 10% and 90% points. Its count includes its share of the bonds, so a formally empty shell has one too.", "What a shell has below the lowest energy that is counted, as in the 2s bands of N, O and F, is left out, so its count can be short.", "Energies are from the Fermi level, and states are counted down to −12 eV. A shell may have gaps between its marks, so its centre is a mean and needn't be a level. Weight in a distant band can pull a mark far out, and the centre too.", "Densities of states are of both spins, and are converged to about 5%, except beside narrow peaks and in dips. Those at the Fermi level are averaged over about 0.1 eV, so beside a steep edge they take in its tail.", "The rest of the states lies in shells that aren't named, such as most elements' outer s, or in no orbital, as between the atoms. Most metals' empty p shells aren't projected on, so their neighbours' counts and shares take in part of that weight.", "The empty d shell of Sr is projected on for the shares, and not for the counts.", "The d shell of Sr is wide enough to take in part of the neighbours' states, so its weight at the Fermi level can be too high.", "The remaining notes are on the crystal's structure and ground state.", "A crystal with this formula and space group has been made, but this one began from another, predicted structure, and needn't have the same arrangement of atoms."], "values": {"filled_shells": {"Nb 4d": {"electrons_per_atom": 3.4, "centre_eV": -3.74, "lower_mark_eV": -7.7, "upper_mark_eV": -0.6}, "O 2p": {"electrons_per_atom": 4.9, "centre_eV": -5.96, "lower_mark_eV": -7.8, "upper_mark_eV": -4.0}}, "states_at_the_fermi_level_per_eV_per_atom": 0.21, "mean_states_per_eV_per_atom_in_ranges_from_the_fermi_level": {"−1.5 to 0 eV": 0.25, "−0.3 to 0 eV": 0.22, "0 to 0.3 eV": 0.21, "0 to 1.5 eV": 0.4}, "shares_at_the_fermi_level_percent": {"Nb 4d": 82, "O 2p": 12, "Sr 4d": 1, "the rest": 5}, "states_at_the_fermi_level_per_eV_per_atom_of_its_element": {"Sr 4d": 0.028, "Nb 4d": 0.47, "O 2p": 0.044}}, "structure": {"cell": {"a": 4.176, "c": 8.083}, "sites": [["Sr", "1a", 0, 0, 0], ["Nb", "2e", 0, 0.5, 0.5], ["Nb", "2h", 0.5, 0.5, 0.2513], ["O", "1b", 0, 0, 0.5], ["O", "1c", 0.5, 0.5, 0], ["O", "4i", 0, 0.5, 0.2368]], "relaxed_in": "r²SCAN", "starting_structure": "a calculated one from the Alexandria database"}, "ground_state": {"method": "r²SCAN", "program": "our DFT code", "energy_above_hull_meV_per_atom": 5, "magnetic_order": "none"}, "notes_on_the_results": {"notes": ["Within 1.5 eV of the Fermi level the density of states, per eV and atom and averaged over about 0.1 eV, is highest (0.72) at +1.30 eV. Within 1.5 eV of the Fermi level it is lowest (0.17) at −1.20 eV."]}, "run_times": {"this_property": ["Our DFT code, r²SCAN single point with density of states, 2 runs (11 atoms, 405 k-points, 2,048-point k-mesh for the density of states): 15 s each on 16 vCPUs (AMD EPYC).", "Of these, the runs added for the analysis of the shells (methods run: r²SCAN) used 4.0 vCPU-minutes.", "Of these, the runs added for the analysis of the Fermi level (methods run: r²SCAN) used 4.0 vCPU-minutes.", "A calculation may also rest on runs that weren't added for it."]}}